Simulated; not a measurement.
{"formula": "La2Si2O7", "space_group": "C2/m", "property": "point defect", "of": {"defect": "Co on La's site"}, "method": {"name": "r²SCAN supercell at one k-point, searched from several starting structures in PBEsol, corrected for its size, and set against HSE06's band edges", "program": "VASP 6.6.1, with our DFT code for the band edges and the permittivity, and pydefect 0.10.1 for the correction", "known_error": "Twenty-nine levels of Ti to Cu, nearly all in tetrahedral semiconductors, were 0.2 eV from measured ones on average, but both in gaps of over 3.5 eV were 0.8 too high; formation energies were 0.5 eV off for Schottky and Frenkel pairs, nearly all in halides, and a like calculation of neutral oxygen vacancies was 0.8 eV off."}, "notes": ["Charges from +4 to −4 were calculated, in a supercell of 66 atoms whose images lie 9.5 Å apart. There, at one mean-value k-point, away from Γ, VASP relaxed 46 defect structures with PBEsol, and then, with r²SCAN, the best at each charge that the defect held. A relaxation stops, often at its first step in the second functional, once it is predicted to gain under 4 meV more in the first or 8 meV in the second, and that gain is counted. One that runs out of steps may have up to 50 meV left. The size correction (after Kumagai and Oba) uses a static permittivity of 9.8 to 11.5 by axis.", "An electron that might trap itself beside it wasn't sought. Only the nearest neighbours are listed, so longer bonds may be left out.", "The remaining notes are on the crystal's structure and ground state.", "The gap in r²SCAN is typically 20 to 30% too narrow, by our tests."], "caution": "Some of these results are doubtful; see the notes after them.", "values": {"stable_charges": null, "transition_levels": null, "formation_energy_with_fermi_level_at_valence_band_top_eV": null, "formation_energy_with_fermi_level_in_mid_gap_eV": null}, "structure": {"cell": {"a": 7.269, "b": 9.497, "c": 4.771, "beta": 100.81}, "sites": [["La", "4g", 0, 0.3029, 0], ["Si", "4i", 0.2116, 0, 0.4194], ["O", "2c", 0, 0, 0.5], ["O", "4i", 0.3647, 0, 0.7146], ["O", "8j", 0.2344, 0.1415, 0.2347]], "relaxed_in": "r²SCAN", "starting_structure": "a calculated one from the Alexandria database"}, "ground_state": {"method": "r²SCAN", "program": "our DFT code", "energy_above_hull_meV_per_atom": 62, "magnetic_order": "none"}, "notes_on_the_results": {"notes": ["The band edges are HSE06's, by our DFT code, 6.2 eV apart. Aligned by the mean electrostatic potential, HSE06's valence-band top lies 0.76 eV below r²SCAN's, and its conduction-band bottom 0.37 eV above r²SCAN's, whose gap is 5.09 eV with the supercell's settings. Unless it is said below, a deep level stays put while those edges move, so its depth changes by that edge's shift.", "The defect's levels aren't settled, since at a charge of −4 the whole cell rearranged. Started from the same rearrangement, the perfect supercell gains nothing that matters in PBEsol, so the rearrangement is the defect's own, and reaches too far for this cell.", "The study goes on without counting those runs of the defect, so none of the numbers below is settled. That leaves no calculated state at a charge of −4, though one there may be stable. It may lie far lower, so any formation energy below may be far too high, and any charge beyond those that were calculated is a guess. As the Fermi level rises through the gap, the defect's charge goes from +1 to 0, then −1, then −2. (+1/0) lies 0.98 eV above the valence-band top and 5.24 eV below the conduction-band bottom. (0/−1) lies 2.18 eV above the valence-band top and 4.04 eV below the conduction-band bottom. (−1/−2) lies 4.96 eV above the valence-band top and 1.26 eV below the conduction-band bottom.", "At a charge of 0, with four unpaired electrons and 79% of the atoms' spin on one Co, it has 5 O at 1.95 to 2.13 Å, where La had 6 O at 2.41 to 2.46 Å (of which 1 O is now 3.14 Å away), and lies 0.3 Å off the site. At a charge of −1, with three unpaired electrons and 92% of the atoms' spin on one Co, it has 4 O at 1.99 to 2.13 Å, where La had 6 O at 2.41 to 2.46 Å (of which 2 O are now 3.03 to 3.66 Å away), and lies 0.7 Å off the site, and 2 O atoms have moved 0.7 Å off their sites. At a charge of +1, with five unpaired electrons and 67% of the atoms' spin on one Co, it has 5 O at 1.89 to 2.00 Å, where La had 6 O at 2.41 to 2.46 Å (of which 1 O is now 3.06 Å away), and lies 0.4 Å off the site. At a charge of −2, with two unpaired electrons and 96% of the atoms' spin on one Co, it has 3 O at 1.97 to 2.08 Å, where La had 6 O at 2.41 to 2.46 Å (of which 3 O are now 3.01 to 3.52 Å away), and lies 0.9 Å off the site.", "Formation energy, not settled: 1.33 eV with the Fermi level in mid-gap (1.28 eV at the valence-band top and −3.05 eV at the conduction-band bottom), under the conditions of growth that favour the defect most, with chemical potentials, counted from the elements at 0 K, of −1.72 eV for Co and −8.23 eV for La, in equilibrium with O₂ gas at 1000 K and 1 bar, solid SiO₂ from the Materials Project, solid La₂SiO₅ from the Materials Project and solid Co₃O₄ from the Materials Project. Where the energy is below zero, the defect would form until it had moved the Fermi level. These energies put the crystal 16 meV per atom above its competing phases of other formulas, which is within the functional's error, so it is taken as level with them, which narrows the chemical potentials' range or fixes them.", "At a charge of 0 the defect can capture an electron from the conduction-band bottom, which frees 4.04 eV. Its luminescence isn't settled, since its levels aren't, so these numbers are only for information. The atoms then move, by 8.5 amu^½ Å in mass-weighted distance, and give 1.22 eV to phonons, so the emission peaks at 2.82 eV. Of that relaxation, 0.44 eV is the correction for the cell's size, mostly for the ions' polarisation beyond it. The motion and its forces are only those within the cell. By the forces that set off that motion, the phonons' mean energy is 72 meV, and so the Huang–Rhys factor is 17. That makes the band 0.70 eV wide at half its height in the cold, and 0.74 eV at 300 K. The two states' parabolas cross 1.6 eV up, which is the classical barrier to capture without light. Any error in HSE06's gap passes into these energies.", "At a charge of −2, −3 and −4 at least one starting structure didn't settle, or rearranged the whole cell, and is left out. Where Co has a partly filled d or f shell, its levels are less sure, since r²SCAN misplaces such a shell. At a charge of +4 a state with four unpaired electrons lay lowest in PBEsol, but had some of its charge in a band. So the one that was kept, with no unpaired electrons, may be an excited state, and that charge more stable than it seems. At a charge of +3 a state with one unpaired electron lay lowest in PBEsol, but had some of its charge in a band. So the one that was kept, with three unpaired electrons, may be an excited state, and that charge more stable than it seems. Much of the conduction-band bottom lies on La, whose 4f levels r²SCAN misplaces, so the defect's levels are less sure than usual.", "These further numbers aren't settled. A state at a charge of +3 isn't counted, since a carrier is too loosely held for this method to be trusted on its energy. A state at a charge of −4 isn't counted, since the whole cell rearranged. If they are counted, then by r²SCAN's own states, at +4, +3, +2, +1, 0, −1, −2, −3 and −4, (+3/+1) lies 0.04 eV above the valence-band top, and (−2/−4) lies 0.26 eV below the conduction-band bottom. A carrier in a wide orbital is counted from its band edge there, and moves with it from r²SCAN to HSE06. The energy of so spread a hole depends on the cell. At its one k-point, the perfect crystal's highest filled level lies 0.11 eV below the valence-band top.", "The remaining notes are on the crystal's structure and ground state.", "The crystal lies 62 meV per atom above another structure of this formula, in space group P4_1."]}, "run_times": {"this_property": ["Our DFT code, r²SCAN single point (11 atoms, 75 k-points): 8 s on 4 vCPUs (AMD EPYC).", "Our DFT code, HSE06 single point with band energies (11 atoms, 36 k-points, bands at 3 k-points): 42 s on 16 vCPUs (AMD EPYC).", "Our DFT code, r²SCAN single point with band energies (11 atoms, 135 k-points, bands at 4 k-points): 10 s on 4 vCPUs (AMD EPYC).", "Our DFT code, r²SCAN DFPT Γ-point phonons, permittivity and Born charges with their ground state (11 atoms, 75 k-points, further k-points of its own for the field's response): 17 s on 16 vCPUs (AMD EPYC).", "pydefect, finite-size charge corrections, 50 runs: 2 to 3 s each on 4 vCPUs, summing to 1.7 min.", "Its runs, timed or not, include those on the perfect crystal, and any on an element, but not those behind its hull of competing phases."]}}